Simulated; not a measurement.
{"formula": "ScNpO3", "space_group": "Pnma", "property": "magnetic ground state among collinear orders", "method": {"name": "r²SCAN", "program": "dft", "known_error": "On compounds of Ce, Yb and the actinides in our tests, it told rightly whether a magnet has a net moment or is an antiferromagnet in 29 of 41, and gave moments to 30 of 43 that have no magnetic order."}, "notes": ["The moments are spins alone, and a site's is that within a sphere whose radius is about 0.4 of its atom's shortest bond.", "The values with spin–orbit coupling rest on a further run, with no atom moved and the spins started along c. All the others leave it out. A small change in an actinide's spin doesn't show that the coupling matters little.", "A partly filled 5f shell has several states in r²SCAN, and a calculation can end in one that is up to 0.1 eV per atom above the lowest, with another gap and another ranking of the magnetic orders.", "The moments on neptunium are the spins alone, without the orbital moment, which opposes the spin and is usually as large or larger. The real moments on neptunium, and their order, may be quite different, or they may vanish.", "r²SCAN puts the filled 5f levels of neptunium too high and the empty ones too low, so the real gap may be much wider than r²SCAN's, as it was by 1.5 to 2 eV in our tests of three dioxides.", "With spin–orbit coupling a gap in r²SCAN is usually too narrow, so it needn't be nearer the real one than the gap without."], "caution": "Some of these results are doubtful; see the notes after them.", "values": {"magnetic_order": "antiferromagnetic", "kind_of_order_is_decided_in_this_method": true, "net_moment_μB_per_formula_unit": 0.0, "site_moments_μB": {"Np": [3.33, -3.33]}, "with_spin_orbit": {"sizes_of_spin_moments_μB": {"Np": 3.2}}, "without_it_on_the_same_k_points": {"sizes_of_spin_moments_μB": {"Np": 3.33}}, "list_of_orders": [{"order": "the ground state's order (spins opposed in all of the Np–Np pairs at 3.95 Å, all at 4.05 Å and none at 5.38 Å)", "energy_meV_per_magnetic_atom": -13.1}, {"order": "spins opposed in none of the Np–Np pairs at 3.95 Å, half at 4.05 Å and half at 5.38 Å", "energy_meV_per_magnetic_atom": -11.7}, {"order": "spins opposed in all of the Np–Np pairs at 3.95 Å, half at 4.05 Å and half at 5.38 Å", "energy_meV_per_magnetic_atom": -10.3}, {"order": "spins opposed in none of the Np–Np pairs at 3.95 Å, all at 4.05 Å and all at 5.38 Å", "energy_meV_per_magnetic_atom": -9.8}, {"order": "parallel spins", "energy_meV_per_magnetic_atom": 0}]}, "structure": {"cell": {"a": 5.824, "b": 7.997, "c": 5.575}, "sites": [["Sc", "4a", 0, 0, 0], ["Np", "4c", 0.0544, 0.25, 0.4887], ["O", "4c", 0.4632, 0.25, 0.606], ["O", "8d", 0.1931, 0.553, 0.6908]], "relaxed_in": "r²SCAN", "starting_structure": "a calculated one from the Open Quantum Materials Database"}, "ground_state": {"method": "r²SCAN", "program": "dft", "energy_above_hull_meV_per_atom": 0}, "notes_on_the_results": {"notes": ["By their coarse meshes of k-points, the list's energies can be several meV off.", "Spins are opposed in all of the Np–Np pairs at 3.95 Å and in all at 4.05 Å. The spins form alternating (110) layers, 2.4 Å apart. The pairs that O bridges at over 140° are Np–O–Np at 5.38 Å (155°), all parallel.", "This is the lowest state found from 14 collinear starts. The list's distances and energies, per Np, are from rougher runs with fewer k-points, on the structure relaxed from parallel spins. With the full k-points, and relaxed only where that promised a gain, this state lies 12.9 meV per Np below parallel spins. Relaxing this order promised next to no gain, so its structure is the one to which the parallel start relaxed. The list leaves out further states, from −8.4 up."]}}